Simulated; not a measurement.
{"formula": "CoZnSn", "space_group": "Cmcm", "property": "magnetic moments under pressure", "method": {"name": "r²SCAN, from cells of slightly less and more volume with the shape and atoms relaxed, at 0 K", "program": "dft", "known_error": "In our tests of r²SCAN on three strongly magnetic metals, the net moment's fall with pressure was within 12% of the measured one in two of them, but three times too small in YFe₂, and in 29 crystals whose d ln m/d ln V was 1 or more, another meta-GGA found no magnetic order in half, and typically differed by a factor of two in the rest."}, "notes": ["The values leave out spin–orbit coupling.", "The remaining notes are on the crystal's structure and ground state.", "r²SCAN puts the magnetic metals Cr, Fe and Co too low in energy beside many of their compounds, so one that has been made can seem unstable, most of all where that element is among its competing phases. r²SCAN puts grey tin, the reference for Sn, about 0.1 eV per atom too far below white tin, the metal (against the real difference in Mehl et al., arXiv:2010.07168). So a metal's formation energy can be about 0.1 eV too high for each Sn atom, as our fit to measured intermetallics also finds, with a wide scatter. That changes its energy above the hull only where elemental Sn is a competing phase.", "r²SCAN can give a metal moments that are too large, or that the real one lacks, and can choose the wrong order."], "values": {"log_moment_slope_with_log_volume": 3.31, "hydrostatic_bulk_modulus_GPa": 110}, "structure": {"cell": {"a": 3.896, "b": 9.106, "c": 5.175}, "sites": [["Co", "4c", 0, 0.4132, 0.25], ["Zn", "4a", 0, 0, 0], ["Sn", "4c", 0, 0.7049, 0.25]], "relaxed_in": "r²SCAN", "starting_structure": "a calculated one from the Alexandria database"}, "ground_state": {"method": "r²SCAN", "program": "dft", "energy_above_hull_meV_per_atom": 88, "magnetic_order": "antiferromagnetic"}, "notes_on_the_results": {"notes": ["With 2% less and more volume (steps of 0.02 in ln V), and the shape and atoms relaxed, in the same magnetic order, the pressure changes by +2.32 and −2.08 GPa, which is a bulk modulus of 110 GPa. Each 1% of volume changes a by 0.25%, b by 0.33% and c by 0.42%.", "The integral of the spin density's size, which is 0.41 μB per atom, changes by −6.68% when squeezed and by +6.55% when stretched, so d ln m/d ln V is 3.31."]}, "run_times": {"this_property": ["r²SCAN relaxation in a fixed cell, 7 runs (12 atoms, 490 k-points, spin-polarised): from 16 s (2 steps) to 67 s (4 steps) on 16 vCPUs, summing to 5.2 min."]}}